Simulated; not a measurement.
{"formula": "Ti2Ni2SnSb", "space_group": "R3m", "property": "optical response and colour of a metal", "method": {"name": "r²SCAN", "program": "dft", "known_error": "In our tests on 21 metals, its reflectance near 633 nm missed the measured one by 4 percentage points in the median, but by 19 to 28 in copper, TiN and AuAl₂, and in an earlier test by 38 in VN."}, "notes": ["The spectrum is that of independent particles, without local fields or spin–orbit coupling. The free electrons' damping isn't calculated, but taken as 0.1 eV. The transitions between bands are smeared by 0.1 eV, and their lifetimes, which would smooth peaks and dips, are left out.", "A reflectance is a flat surface's at normal incidence, and the colour is that of its mirror reflection in daylight. They and ε are means over polarisations. The film is free-standing and has that mean ε, and the sunlight is AM1.5G. The sphere is far smaller than the wavelength, and a value for a range is a mean over photon energy.", "The lowest plasmon is taken as the first energy at which ε₁ rises through zero with an ε₂ under 2, or under 5 if that zero is sharp. The strongest peak of energy loss can lie far higher. Over 8 eV ε₁ often grazes zero, so the plasmon can be many eV wide, and another zero could have counted. Its energy hasn't been tested against measurement."], "values": {"unscreened_plasma_energy_of_free_electrons_eV": 2.72, "least_unscreened_plasma_energy_over_polarisations_eV": 2.64, "polarisation_of_plasmon_and_onset": "none, as they are those of the mean ε", "lowest_plasmon_eV": 16.3, "interband_onset_eV": null, "reflectance_percent": {"450 nm": 53, "550 nm": 51, "633 nm": 50, "650 nm": 49}, "permittivity_at_633_nm": {"ε1": 20, "ε2": 20}, "interband_ε2": {"0.5 eV": 3.6, "0.75 eV": 3.4, "1 eV": 2.2, "1.25 eV": 2.3, "1.5 eV": 13, "2 eV": 21, "3 eV": 16, "5 eV": 8.7}, "colour_CIELAB": {"L*": 76, "a*": 2, "b*": -1, "C*": 2}, "sunlight_absorbed_by_an_opaque_piece_percent": 55, "daylight_through_a_10_nm_film_percent": 19, "width_of_hyperbolic_range_eV": 0.0, "absorption_of_a_small_sphere_in_water_um2_per_um3": {"400 to 700 nm": 9.4, "700 to 1350 nm": 1.6}, "mean_interband_ε2_from_800_to_2500_nm": 4.2}, "structure": {"cell": {"a": 4.177, "c": 20.449}, "sites": [["Ti", "3a", 0, 0, 0], ["Ti", "3a", 0, 0, 0.4969], ["Ni", "3a", 0, 0, 0.1243], ["Ni", "3a", 0, 0, 0.6223], ["Sn", "3a", 0, 0, 0.7484], ["Sb", "3a", 0, 0, 0.2483]], "relaxed_in": "r²SCAN", "starting_structure": "a calculated one, made by putting other elements into a structure from the Materials Project or the Crystallography Open Database and relaxing it with the learned potential PET-OMat"}, "ground_state": {"method": "r²SCAN", "program": "dft", "energy_above_hull_meV_per_atom": 13, "magnetic_order": "none"}, "notes_on_the_results": {"notes": ["The free electrons' plasma energy is 2.72 eV (2.6 across c and 2.9 along c). The mean ε₁ first rises through zero at 0.64 eV, but with an ε₂ of 6.9 that is too damped to count as a plasmon. The lowest zero that is sharp, or has little loss, is the plasmon at 16.30 eV.", "Up to 8 eV, the mean ε₂ of the transitions between bands has local peaks of 23 at 2.2 eV, 24 at 2.7 eV and 20 at 4.0 eV. It is already over 1 at 0.3 eV, the lowest energy that is looked at, so no onset is given. A clear window, in which it stays under 1 just above the plasmon, is looked for only where the plasmon lies under 5 eV.", "Between 0.5 and 5 eV, a small sphere of it in water absorbs with its most prominent peak at 0.60 eV, where its cross-section for each volume is 8.4 μm² per μm³ and ε is −2.0 + 7.2i for the polarisation that absorbs most. By 5 eV that cross-section has risen further, to 61. The sphere's plasmon needs ε₁ near −3.5 and a small ε₂."]}, "run_times": {"this_property": ["r²SCAN single point with independent-particle optics (6 atoms, 784 k-points, 52 empty bands, k·p interpolation between the k-points): 9.1 min on 4 vCPUs (AMD EPYC)."]}}